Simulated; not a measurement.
{"formula": "LiHfPd6", "space_group": "P4/mmm", "property": "electric field gradients and quadrupole couplings", "method": {"name": "r²SCAN", "program": "our DFT code", "known_error": "In our tests on 74 crystals, 83 quadrupole couplings of various elements lay typically 10% from the measured ones, and within 25% four times in five, though small ones can be far off."}, "notes": ["The gradients are for atoms at rest. Vzz is the tensor's principal value of largest size. A coupling is the size of eQVzz/h, for the isotope's tabulated quadrupole moment Q (Stone, IAEA, INDC(NDS)-0833, 2021). A site's number counts its element's sites in the structure's order.", "Spin–orbit coupling is left out, which can move the gradients at and beside Hf. In our tests it moved some heavy elements' by next to nothing, and Bi's in Bi₂Se₃ by over half."], "caution": "Some of these results are doubtful; see the notes after them.", "structure": {"cell": {"a": 5.605, "c": 3.868}, "sites": [["Li", "1a", 0, 0, 0], ["Hf", "1c", 0.5, 0.5, 0], ["Pd", "2f", 0, 0.5, 0], ["Pd", "4k", 0.2485, 0.2485, 0.5]], "relaxed_in": "r²SCAN", "starting_structure": "a calculated one from the Alexandria database"}, "values": {"sites": {"Li": {"Vzz_1e21_V_per_m2": 0.03}, "Hf": {"Vzz_1e21_V_per_m2": -3.43, "asymmetry": 0.0, "isotope": "177Hf", "quadrupole_coupling_size_MHz": 280, "highest_NQR_line_MHz": 60.0}, "Pd1": {"Vzz_1e21_V_per_m2": 7.97, "asymmetry": 0.5, "isotope": "105Pd", "quadrupole_coupling_size_MHz": 127, "highest_NQR_line_MHz": 36.6}, "Pd2": {"Vzz_1e21_V_per_m2": -7.37, "asymmetry": 0.04, "isotope": "105Pd", "quadrupole_coupling_size_MHz": 118, "highest_NQR_line_MHz": 35.3}}}, "ground_state": {"method": "r²SCAN", "program": "our DFT code", "energy_above_hull_meV_per_atom": 14, "magnetic_order": "none"}, "notes_on_the_results": {"notes": ["The gradient at Pd1 and Pd2 is what is left of large parts that cancel. In our repeats of gradients over 0.3 × 10²¹ V/m² that passed our other checks, our DFT code's and VASP's sizes differed by over a quarter at 3 of 36 sites of Pd and 12 of 55 of Pt.", "At Hf, Pd1 and Pd2, a coarser mesh of k-points may change the gradient by up to a quarter, or by 0.04 × 10²¹ V/m² where it is small.", "At Li the asymmetry comes out as 0.00, with Vzz along c, and 7Li's coupling and highest NQR line as 0.031 and 0.015 MHz. Only Vzz is given as a value, and it shows only that the gradient is near zero, since in a metal so small a one may be mostly the k-mesh's noise."]}, "run_times": {"this_property": ["Our DFT code, r²SCAN single point with electric field gradients (8 atoms, 3,328 k-points): 20 s on 16 vCPUs (Intel Xeon).", "Our DFT code, r²SCAN single point with electric field gradients (8 atoms, 1,536 k-points): 78 s on 4 vCPUs (Intel Xeon).", "Together these used 11 vCPU-minutes."]}}